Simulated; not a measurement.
{"formula": "Ag2CdSnSe3S", "space_group": "Cm", "property": "point defect", "of": {"defect": "In on Cd's site"}, "method": {"name": "DD-RSH-CAM supercell at one k-point, with the atoms held where r²SCAN+rVV10 left them after a search in PBEsol, and corrected for its size", "program": "VASP 6.6.1, with our DFT code for the band gap and the permittivities, and pydefect 0.10.1 for the correction", "known_error": "Seventeen donors' levels were 0.19 eV from measured ones on average, but the six deeper than 0.1 eV were 0.4 off and the worst 1.7."}, "notes": ["Those differ slightly, which adds to the error of any difference between the runs, and can by itself fail a check.", "A shallow level's depth isn't the hybrid's own, since the model takes its mass and permittivity from the study in r²SCAN.", "The remaining notes are on the crystal's structure and ground state.", "r²SCAN+rVV10 puts Cu's and Ag's filled d levels too high, so such a compound's gap is typically 0.6 to 1.1 eV too narrow, and can close."], "caution": "Some of these results are doubtful; see the notes after them.", "structure": {"cell": {"a": 8.29, "b": 8.4, "c": 7.368, "beta": 123.9}, "sites": [["Ag", "4b", 0, 0.2329, 0], ["Cd", "2a", 0.4971, 0, 0.4806], ["Sn", "2a", 1.0028, 0, 0.4867], ["Se", "2a", 0.6324, 0, 0.2278], ["Se", "4b", 0.1202, 0.2434, 0.7351], ["S", "2a", 0.1245, 0, 0.253]], "relaxed_in": "r²SCAN+rVV10", "starting_structure": "a calculated one from the Open Quantum Materials Database"}, "values": {"host_band_gap_eV": 1.11, "stable_charges": [1, 0], "transition_levels": [{"charges": "+1/0", "above_valence_band_eV": 1.1, "below_conduction_band_eV": 0.01, "kind": "shallow donor"}]}, "ground_state": {"method": "r²SCAN+rVV10", "program": "our DFT code", "energy_above_hull_meV_per_atom": 18, "magnetic_order": "none"}, "notes_on_the_results": {"notes": ["Charges from +1 to −1 were calculated, in a supercell of 48 atoms whose images lie 11.2 Å apart. There, at one mean-value k-point, away from Γ, VASP relaxed ten defect structures with PBEsol, and then, with r²SCAN+rVV10, the best at each charge that the defect held. A relaxation stops, often at its first step in the second functional, once it is predicted to gain under 4 meV more in the first or 8 meV in the second, and that gain is counted. One that runs out of steps may have up to 50 meV left. The size correction (after Kumagai and Oba) uses a static permittivity of 9.9 to 11.5 by axis, from our DFT code's perturbation theory with r²SCAN. That functional gives this crystal a direct gap of only 0.28 eV, so the permittivity is a rough one, from a coarse k-mesh that avoids the points of high symmetry.", "VASP then ran DD-RSH-CAM on two of the defect's structures and on the perfect cell, with the atoms held. Those are the states that were stable in r²SCAN or might become so, and the hybrid hasn't tested any other charge. The valence-band top is the perfect cell's highest level, moved by r²SCAN's step from its k-point to the true top, and the gap of 1.1 eV is DD-RSH-CAM's by our DFT code. These values leave out spin–orbit coupling, which narrows the ground state's gap by 0.03 eV. DD-RSH-CAM's share of exact exchange falls from 100% at short range to 11% at long range, which is the inverse of the crystal's electronic permittivity, and is half way between at 0.4 Å.", "As the Fermi level rises through the gap, the defect's charge goes from +1 to 0. (+1/0) is shallow: no deeper state of its electron was found, and a hydrogen-like model with a calculated band mass of 0.097 free-electron masses binds it by roughly 0.011 eV. No negative state was found to be stable in the gap.", "Counting from the valence-band top, the study from r²SCAN+rVV10's energies, in HSE06's gap of 0.8 eV, has (+1/0) shallow, about 0.011 eV from the conduction-band bottom by a hydrogen-like model.", "At a charge of +1, it has 1 S at 2.52 Å and 3 Se at 2.62 Å, where Cd had 1 S at 2.56 Å and 3 Se at 2.66 Å.", "At a charge of −1 the extra electrons spread widely from each of the search's usual starting structures that settled in PBEsol, whose conduction band lies too low. So four distorted starting structures were relaxed again at a k-point where that band lies 0.17 eV higher. None gave a settled structure with those electrons localised in the gap. A DX centre isn't ruled out.", "With so narrow a gap in r²SCAN the bands are far from parabolic, so the band mass is rough, and so is a shallow level's depth. Only the nearest neighbours are listed, so longer bonds may be left out."]}, "run_times": {"this_property": ["Our DFT code, r²SCAN DFPT permittivity and Born charges with their ground state (8 atoms, 180 k-points, further k-points of its own for the field's response): 6.3 min on 4 vCPUs (Intel Xeon 6975P-C).", "Our DFT code, RPA@r²SCAN dielectric matrix at one q-point with its ground state (8 atoms, 4 k-points, 888 empty bands, 150 eV screening cutoff): 22 s on 16 vCPUs (AMD EPYC).", "Our DFT code, DD-RSH-CAM single point (8 atoms, 75 k-points): 92 s on 16 vCPUs (AMD EPYC).", "Our DFT code, DD-RSH-CAM's screened stand-in single point with band energies (8 atoms, 75 k-points, bands at 1 k-point): 2.8 min on 16 vCPUs (AMD EPYC).", "Our DFT code, r²SCAN single point, 2 runs (8 atoms): 12 s (45 k-points) and 30 s (180 k-points) on 4 vCPUs (AMD EPYC).", "Our DFT code, r²SCAN single point with band energies (8 atoms, 120 k-points, bands at 172 k-points): 19 s on 16 vCPUs (AMD EPYC).", "Our DFT code, r²SCAN single point with band energies, 2 runs (8 atoms): 17 s (100 k-points, bands at 4 k-points) and 21 s (120 k-points, bands at 5 k-points) on 4 vCPUs (AMD EPYC).", "Our DFT code, HSE06 single point with band energies, 2 runs (8 atoms, 75 k-points): 1.8 min (bands at 1 k-point) and 2.6 min (bands at 5 k-points) on 16 vCPUs.", "Our DFT code, HSE06 single point (8 atoms, 75 k-points): 2.3 min on 16 vCPUs (Intel Xeon).", "Our DFT code, r²SCAN DFPT permittivity and Born charges with their ground state (8 atoms, 45 k-points): 2.2 min on 16 vCPUs (AMD EPYC).", "Our DFT code, r²SCAN DFPT Γ-point phonons with their ground state (8 atoms, 45 k-points): 7.6 min on 16 vCPUs (AMD EPYC).", "pydefect, finite-size charge corrections, 11 runs: 2 to 3 s each on 4 vCPUs, summing to 23 s.", "Its runs, timed or not, include those on the perfect crystal, and the semilocal search for the defect's structures."]}}